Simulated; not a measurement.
{"formula": "Sc(NH3)Br3", "space_group": "P-1", "property": "surface energy and band edges", "of": {"face": "(0 1 1)", "termination": "2 H, with Br at 0.22 Å beneath it as cut"}, "method": {"name": "r²SCAN+rVV10 on a slab, with HSE06 for the band edges that are marked so", "program": "dft", "known_error": "In our tests on ten faces, ionisation energies were on average 0.4 eV off in HSE06 and 0.8 in r²SCAN, and up to 1.1 and 1.7 too low (MgO), and seven faces' affinities 0.3 and 0.4 eV off on average, and up to 0.9 and 1.2; the surface energy is untested."}, "notes": ["Layers, chains or molecules can stay where the learned potential left them, with forces under the limit, so the outer atoms' moves are unsure.", "The cut breaks only long contacts, 9.7 H–Br (2.47 to 2.50 Å) per nm², for the two new faces together.", "The slab is bare and stoichiometric. A learned potential (PET-OMat) chose its cut and starting positions, from which r²SCAN+rVV10 relaxed it, with its middle held. A reconstruction may have been missed.", "The remaining notes are on the crystal's structure and ground state.", "The gap in r²SCAN+rVV10 is typically 20 to 30% too narrow, by our tests."], "caution": "Some of these results are doubtful; see the notes after them.", "values": {"surface_energy_J_per_m2": 0.18, "ionisation_energy_eV": 6.75, "electron_affinity_eV": 3.41, "ionisation_energy_hse06_eV": 7.23, "electron_affinity_hse06_eV": 2.93, "gap_at_face_eV": 3.35, "tensile_surface_stress_averaged_over_directions_N_per_m": 0.1, "outer_atoms_move_out_from_slab_middle_A": {"H": {"least": -0.77, "greatest": 0.23}}}, "structure": {"cell": {"a": 7.326, "b": 9.465, "c": 9.513, "alpha": 73.16, "beta": 77.44, "gamma": 79.06}, "sites": [["Sc", "2i", 0.0772, 0.1958, 0.4417], ["Sc", "2i", 0.4002, 0.3083, 0.0535], ["N", "2i", 0.2627, 0.2912, 0.5396], ["N", "2i", 0.3142, 0.794, 0.0412], ["H", "2i", 0.2057, 0.7702, 0.0044], ["H", "2i", 0.2331, 0.2671, 0.6535], ["H", "2i", 0.2498, 0.405, 0.5028], ["H", "2i", 0.2863, 0.7586, 0.1551], ["H", "2i", 0.3012, 0.9078, 0.0158], ["H", "2i", 0.4026, 0.254, 0.5135], ["Br", "2i", 0.0853, 0.4276, 0.2049], ["Br", "2i", 0.0973, 0.9586, 0.6728], ["Br", "2i", 0.2295, 0.6797, 0.4334], ["Br", "2i", 0.2245, 0.1845, 0.928], ["Br", "2i", 0.4051, 0.0799, 0.2937], ["Br", "2i", 0.4108, 0.5487, 0.8262]], "relaxed_in": "r²SCAN+rVV10", "starting_structure": "a measured one from the Crystallography Open Database", "slab": {"atoms": 96, "thickness_A": 22.1, "surface_cell": {"a": 7.33, "b": 11.31, "gamma": 91.4}}}, "ground_state": {"method": "r²SCAN+rVV10", "program": "dft", "energy_above_hull_meV_per_atom": 0, "magnetic_order": "none"}, "notes_on_the_results": {"notes": ["Relaxing moves H atoms by up to 1.0 Å, so the values are of a face that has rearranged, and may no longer end as it was cut."]}, "run_times": {"this_property": ["The learned potential PET-OMat, first guess at the structure, which DFT may not use (32 atoms): 16 s on 4 vCPUs (AMD EPYC).", "The learned potential PET-OMat, screening and relaxations of candidate slabs, 3 runs (at most 128 atoms): from 4.3 min (1 face) to 17 min (13 faces) on 16 vCPUs (AMD EPYC), summing to 26 min.", "r²SCAN+rVV10 relaxation in a fixed cell, 8 runs (cell with vacuum): from 42 s (64 atoms, 6 k-points, 8 steps) to 2.4 min (96 atoms, 6 k-points, 20 steps) on 16 vCPUs (AMD EPYC), summing to 9.6 min.", "r²SCAN+rVV10 single point, 15 runs: from 8 s (32 atoms, 24 k-points) to 34 s (96 atoms, 6 k-points, cell with vacuum) on 16 vCPUs (AMD EPYC), summing to 5.1 min.", "r²SCAN+rVV10 single point with band energies, 5 runs: from 8 s (32 atoms, 12 k-points, bands at 1 k-point) to 64 s (96 atoms, 9 k-points, bands at 17 k-points, cell with vacuum) on 16 vCPUs (AMD EPYC), summing to 3.9 min.", "r²SCAN+rVV10 single point with band energies (32 atoms, 8 k-points, bands at 1 k-point): 14 s on 4 vCPUs (AMD EPYC).", "HSE06 single point with band energies (32 atoms, 8 k-points, bands at 2 k-points): 21 s on 16 vCPUs (Intel Xeon).", "HSE06 single point, 4 runs (64 atoms, 4 k-points, cell with vacuum): 68 to 95 s each on 16 vCPUs (AMD EPYC), summing to 5.2 min.", "Together these used 13 vCPU-hours.", "These runs were for 4 cuts of its faces together."]}}